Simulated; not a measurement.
{"formula": "LiBaB9O15", "space_group": "R3c", "property": "orbital make-up of the electronic states", "method": {"name": "r²SCAN, with Löwdin's projections of the states", "program": "our DFT code", "known_error": "In our tests on 61 crystals, our DFT code and VASP agreed within 0.05 eV on a centre and 1 point on a share nine times in ten, but another choice of orbitals often changes a share by 10 to 60% of itself, and typically moves a centre by 0.1 eV, or by 0.3 for an early metal's d and 0.7 for a metal's p."}, "notes": ["Our DFT code projects the states on free atoms' orbitals, made orthogonal by Löwdin's method, and our own script averages over energy, so counts and shares are approximate.", "A shell's centre is the mean energy of the middle 80% of its filled states, over all its element's atoms, and its marks are the means around their 10% and 90% points. Its count includes its share of the bonds, so a formally empty shell has one too.", "What a shell has below the lowest energy that is counted, as in the 2s bands of N, O and F, is left out, so its count can be short.", "Energies are from the valence-band top, and states are counted down to −12 eV, or −17 for Ba 5p. A shell may have gaps between its marks, so its centre is a mean and needn't be a level. Weight in a distant band can pull a mark far out, and the centre too.", "The shares of the highest filled and the lowest empty state are means over any states that are degenerate with them. Those within 0.3 eV can differ, since a flatter band nearby can outweigh that state.", "The empty d shell of Ba is projected on for the shares, and not for the counts.", "The d shell of Ba is wide enough to take in part of the neighbours' states, so its weight in the filled states can be too high.", "These states are calculated without spin–orbit coupling, which would split Ba 5p.", "The remaining notes are on the crystal's structure and ground state.", "The gap in r²SCAN is typically 20 to 30% too narrow, by our tests."], "caution": "Some of these results are doubtful; see the notes after them.", "structure": {"cell": {"a": 11.001, "c": 17.074}, "sites": [["Li", "6a", 0, 0, -0.0001], ["Ba", "6a", 0, 0, 0.2389], ["B", "18b", -0.0014, 0.43, 0.4831], ["B", "18b", 0.0656, 0.2684, 0.4222], ["B", "18b", 0.1296, 0.3984, 0.2111], ["O", "18b", 0.0168, 0.2682, 0.2053], ["O", "18b", 0.079, 0.3972, 0.4273], ["O", "18b", 0.1048, 0.5513, 0.0267], ["O", "18b", 0.1603, 0.4958, 0.1506], ["O", "18b", 0.2184, 0.4405, 0.2729]], "relaxed_in": "r²SCAN", "starting_structure": "a measured one from the Crystallography Open Database"}, "values": {"filled_shells": {"Ba 5p": {"electrons_per_atom": 6.0, "centre_eV": -9.92, "lower_mark_eV": -9.9, "upper_mark_eV": -9.2}, "B 2p": {"electrons_per_atom": 1.1, "centre_eV": -4.79, "lower_mark_eV": -7.4, "upper_mark_eV": -2.1}, "O 2p": {"electrons_per_atom": 4.9, "centre_eV": -2.92, "lower_mark_eV": -7.2, "upper_mark_eV": -0.4}}, "shares_within_0.3_eV_of_the_valence_band_top_percent": {"O 2p": 97, "B 2p": 1, "the rest": 2}, "shares_within_0.3_eV_of_the_conduction_band_bottom_percent": {"B 2p": 3, "O 2p": 2, "Ba 5d": 1, "the rest": 94}, "shares_of_the_highest_filled_state_percent": {"O 2p": 98, "the rest": 2}, "shares_of_the_lowest_empty_state_percent": {"O 2p": 1, "B 2p": 1, "Ba 5d": 1, "the rest": 97}}, "ground_state": {"method": "r²SCAN", "program": "our DFT code", "energy_above_hull_meV_per_atom": 0, "magnetic_order": "none"}, "notes_on_the_results": {"notes": ["The highest energy at which Ba 5p holds most of the states is −9.85 eV, and the next band begins 1.15 eV above that.", "The rest of the states lies in shells that aren't named, such as most elements' outer s, or in no orbital, as between the atoms. At the conduction-band bottom it is so large that the named shells are a poor description. Most metals' empty p shells aren't projected on, so their neighbours' counts and shares take in part of that weight."]}, "run_times": {"this_property": ["Our DFT code, r²SCAN single point with density of states, 2 runs (52 atoms, 3×3×3 k-mesh, 7×7×7 k-mesh for the density of states): 1.8 to 1.9 min each on 16 vCPUs (AMD EPYC).", "Of these, the runs added for the analysis of the shells (methods run: r²SCAN) used 30 vCPU-minutes.", "Of these, the runs added for the analysis of the band edges (methods run: r²SCAN) used 29 vCPU-minutes.", "A calculation may also rest on runs that weren't added for it."]}}